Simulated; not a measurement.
{"conductor": "Mo (bcc)", "boundary": "Σ97 (978)[11-2] symmetric tilt boundary", "disorientation_deg": 60.7, "series": ["The resistance of grain boundaries in Mo (bcc): symmetric tilt about [11-2]", "The resistance of the Σ97 (978)[11-2] symmetric tilt boundary in cubic conductors"], "method": "Landauer transmission at zero bias between two semi-infinite perfect crystals, from plane-wave PAW DFT in our DFT code, in r²SCAN, PBEsol and LAK (the meta-GGA of Lebeda, Aschebrock and Kümmel), all on one structure. The junction's potential comes from a slab of 214 atoms, with about 15 Å or more of each crystal, k-points that span 38 Å or more, a Gaussian smearing of 0.1 eV and no search for lower electronic states. Each crystal's potential comes from a bulk run of its own. The plane waves fade out smoothly around 450 eV in r²SCAN, 300 eV in PBEsol and 570 eV in LAK. The conductance per area, G, is averaged over the electrons' energies at 300 K, with the atoms at rest, and is summed over 460 inequivalent k-points in r²SCAN, which the program refined. With G₁ and G₂ the perfect crystals' ballistic conductances, the specific resistance is 1/G − (1/G₁ + 1/G₂)/2, a formula that takes the arriving electrons' directions to be randomised. 1 fΩ m² is 10⁻¹⁵ Ω m². In r²SCAN, PBEsol and LAK we left out the program's second self-consistent run, at 300 K and on refined k-points.", "structure_found_by": "The clean boundary is flat, ordered and at 0 K. 1,326 trials on interatomic potentials, ranked by the learned potential PET-MAD, proposed its forms. r²SCAN relaxed the best in a periodic bicrystal, whose boundaries are about 13 Å apart, and this is the lowest that ended soundly, or the simplest that ties with it. It was then set between two perfect crystals at r²SCAN's lattice, which were held at the offset of that bicrystal's grains, and r²SCAN relaxed the 19 Å between them again, in a slab with about 7 Å or more of each.", "tests": "On 15 ordered grain boundaries in 11 conductors, 25 Å of each crystal in the slab changed the resistance by at most 0.5%. Relaxing a region about 10 Å thicker around each of those boundaries changed its resistance by at most 2%. As a second code, SIESTA with TBtrans repeated 200 of our smaller ordered boundaries in PBEsol, on the same structures and by the same formula. Of those, 95 had a guest, and 183 were drawn at random. It gave no result on 2 more. Our DFT code's whole resistance differed from SIESTA's by a median 1.3%, and by at most 20%.", "lab_check": "This method missed its lab check. As a share of what measured polycrystals show for each boundary crossed, which is itself uncertain by up to twofold, the median resistance of clean coincidence boundaries was about 90% in Al, 20% in Cu and 20% in Ni. Against less certain measurements it was about 50% in Au and 80% in Mo. Aluminium's coherent twin resisted 9 times as much as in its one measurement, in each of two programs. Earlier studies by this method missed too, as real boundaries in bulk metals resisted more than the calculated ones.", "doubts": ["Some of these results are doubtful; see the notes after them."], "results": {"r²SCAN": {"specific_resistance_fOhm_m2": 0.781, "conductance_per_fOhm_m2": 0.6214, "perfect_crystal's_ballistic_conductance_per_fOhm_m2": 1.21, "percent_of_channels_reflected": 48.6, "program's_estimate_of_the_k_sum's_error_in_the_conductance_percent": 0.8}, "PBEsol": {"specific_resistance_fOhm_m2": 0.751, "conductance_per_fOhm_m2": 0.6451, "perfect_crystal's_ballistic_conductance_per_fOhm_m2": 1.25, "percent_of_channels_reflected": 48.4, "program's_estimate_of_the_k_sum's_error_in_the_conductance_percent": 0.8}, "LAK": {"specific_resistance_fOhm_m2": 0.823, "conductance_per_fOhm_m2": 0.5937, "perfect_crystal's_ballistic_conductance_per_fOhm_m2": 1.16, "percent_of_channels_reflected": 48.8, "program's_estimate_of_the_k_sum's_error_in_the_conductance_percent": 0.8}}, "range_across_methods_as_percent_of_their_mean": 9.2, "resistivity_that_one_such_boundary_across_a_line_every_10_nm_would_add_uOhm_cm": {"r²SCAN": 7.81, "PBEsol": 7.51, "LAK": 8.23}, "copper_calculated_likewise": {"boundary": "Σ5 (210)[001] symmetric tilt boundary", "specific_resistance_fOhm_m2": {"r²SCAN": 0.142, "PBEsol": 0.14, "LAK": 0.146}, "this_boundary's_over_that": {"r²SCAN": 5.5, "PBEsol": 5.4, "LAK": 5.6}}, "the_boundary": {"about": "In r²SCAN, for the clean boundary in the periodic bicrystal. A bond joins atoms within 3.8 Å. An atom is disturbed if its neighbours lie, as a root mean square, over a tenth of the shortest bond from their places in either grain.", "lattice_constants_A": [3.151, 3.151, 3.151], "energy_J_m2": 2.137, "excess_volume_A3_per_A2": 0.26, "repeat's_area_A2": 69.1, "the_boundary's_plane_is": "no mirror or glide plane", "disturbed_atoms_per_nm2": 30.4, "net_bonds_missing_per_nm2": 14.5, "shortest_distances_A": {"bicrystal": {"Mo–Mo": 2.4}, "bulk": {"Mo–Mo": 2.73}}}, "its_electrons": {"method": "r²SCAN", "percent_reflected_at_0.15_eV_below_the_Fermi_level_at_it_and_0.15_eV_above": [48, 48, 50], "least_and_most_Bader_charge_e": {"between_the_crystals": {"Mo": [-0.22, 0.14]}, "in_the_lower_crystal": {"Mo": 0.01}}}, "structure": {"repeat_in_the_plane_A": [[7.7178, 0.0, 0.0], [2.5726, 8.958, 0.0]], "lower_crystal": {"fills_the_heights_below_A": 3.588, "vectors_A": [[7.7178, 0.0, 0.0], [2.5726, 8.958, 0.0], [-3.8589, -2.2164, 0.2262]], "atoms_A": [["Mo", 4.61, 0.985, 6.415]]}, "atoms_between_A": [["Mo", 4.609, 0.714, 3.704], ["Mo", 3.321, 7.455, 3.931], ["Mo", 7.182, 5.234, 4.161], ["Mo", 3.324, 3.019, 4.387], ["Mo", 7.184, 0.801, 4.61], ["Mo", 5.897, 7.541, 4.827], ["Mo", 2.038, 5.323, 5.052], ["Mo", 5.897, 3.106, 5.281], ["Mo", 2.033, 0.893, 5.511], ["Mo", 8.47, 7.639, 5.724], ["Mo", 4.609, 5.423, 5.964], ["Mo", 8.468, 3.199, 6.191], ["Mo", 4.607, 0.982, 6.413], ["Mo", 3.333, 7.72, 6.639], ["Mo", 7.178, 5.502, 6.865], ["Mo", 3.331, 3.295, 7.083], ["Mo", 7.185, 1.087, 7.326], ["Mo", 5.898, 7.821, 7.547], ["Mo", 2.034, 5.595, 7.77], ["Mo", 5.89, 3.387, 8.004], ["Mo", 2.041, 1.168, 8.232], ["Mo", 8.473, 7.905, 8.399], ["Mo", 4.62, 5.707, 8.703], ["Mo", 8.464, 3.475, 8.916], ["Mo", 4.614, 1.259, 9.142], ["Mo", 3.347, 8.006, 9.343], ["Mo", 7.161, 5.772, 9.58], ["Mo", 3.323, 3.578, 9.768], ["Mo", 7.175, 1.391, 10.047], ["Mo", 5.872, 8.108, 10.311], ["Mo", 2.055, 5.872, 10.472], ["Mo", 5.925, 3.657, 10.745], ["Mo", 2.024, 1.419, 10.902], ["Mo", 8.512, 8.146, 10.928], ["Mo", 4.582, 6.091, 11.496], ["Mo", 8.375, 3.766, 11.733], ["Mo", 4.595, 1.608, 11.959], ["Mo", 3.261, 8.335, 12.068], ["Mo", 7.189, 6.084, 12.164], ["Mo", 3.301, 3.871, 12.23], ["Mo", 8.268, 8.569, 13.281], ["Mo", 1.879, 1.789, 13.416], ["Mo", 5.736, 4.063, 13.466], ["Mo", 1.922, 6.289, 13.495], ["Mo", 5.615, 8.433, 13.724], ["Mo", 6.995, 1.813, 14.014], ["Mo", 3.08, 4.065, 14.611], ["Mo", 6.941, 6.239, 14.7], ["Mo", 3.136, 8.423, 14.827], ["Mo", 4.403, 1.714, 14.998], ["Mo", 8.209, 3.924, 15.211], ["Mo", 4.385, 6.163, 15.502], ["Mo", 8.256, 8.345, 15.753], ["Mo", 1.827, 1.584, 15.958], ["Mo", 5.693, 3.804, 16.158], ["Mo", 1.804, 6.051, 16.409], ["Mo", 5.673, 8.264, 16.629], ["Mo", 6.966, 1.524, 16.824], ["Mo", 3.109, 3.725, 17.127], ["Mo", 6.969, 5.943, 17.314], ["Mo", 3.103, 8.164, 17.535], ["Mo", 4.395, 1.414, 17.741], ["Mo", 8.245, 3.635, 17.976], ["Mo", 4.392, 5.862, 18.202], ["Mo", 8.251, 8.078, 18.445], ["Mo", 1.81, 1.328, 18.668], ["Mo", 5.684, 3.542, 18.889], ["Mo", 1.819, 5.762, 19.12], ["Mo", 5.68, 7.975, 19.343], ["Mo", 6.965, 1.237, 19.569], ["Mo", 3.108, 3.452, 19.802], ["Mo", 6.96, 5.665, 20.021], ["Mo", 3.106, 7.88, 20.246], ["Mo", 4.392, 1.142, 20.473], ["Mo", 8.252, 3.361, 20.704], ["Mo", 4.394, 5.575, 20.931], ["Mo", 8.252, 7.792, 21.153], ["Mo", 1.82, 1.049, 21.37], ["Mo", 5.679, 3.265, 21.6], ["Mo", 1.819, 5.483, 21.83], ["Mo", 5.675, 7.704, 22.053], ["Mo", 6.969, 0.96, 22.275]], "upper_crystal": {"fills_the_heights_above_A": 22.396, "vectors_A": [[-7.7178, 0.0, 0.0], [-2.5726, -8.958, 0.0], [3.8589, 2.2164, 0.2262]], "atoms_A": [["Mo", 5.68, 7.973, 19.343]]}}, "notes_on_the_results": {"doubts": ["In the transmission's longer slab r²SCAN leaves a force of 0.15 eV/Å on a relaxed atom."]}, "run_times": ["r²SCAN relaxation between two leads, in our DFT code (144 atoms): 18 s on one H200.", "r²SCAN transmission in our DFT code (214 atoms): 5,364 s on 32 vCPUs (AMD EPYC).", "PBEsol transmission in our DFT code (214 atoms): 9,544 s on 32 vCPUs (AMD EPYC).", "LAK transmission in our DFT code (214 atoms): 6,461 s on 32 vCPUs (AMD EPYC)."]}